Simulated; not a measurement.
{"formula": "BaCu2S3", "space_group": "Immm", "property": "electric field gradients and quadrupole couplings", "method": {"name": "r²SCAN", "program": "dft", "known_error": "In our tests on 74 crystals, 83 quadrupole couplings of various elements lay typically 10% from the measured ones, and within 25% four times in five, though small ones can be far off."}, "notes": ["The gradients are for atoms at rest. Vzz is the tensor's principal value of largest size. A coupling is the size of eQVzz/h, for the isotope's tabulated quadrupole moment Q (Stone, IAEA, INDC(NDS)-0833, 2021). A site's number counts its element's sites in the structure's order."], "caution": "Some of these results are doubtful; see the notes after them.", "structure": {"cell": {"a": 4.16, "b": 4.783, "c": 12.2}, "sites": [["Ba", "2a", 0, 0, 0], ["Cu", "4i", 0, 0, 0.3088], ["S", "2c", 0.5, 0.5, 0], ["S", "4j", 0.5, 0, 0.2235]], "relaxed_in": "r²SCAN", "starting_structure": "a calculated one from the Alexandria database"}, "values": {"sites": {"Ba": {"Vzz_1e21_V_per_m2": 11.9, "asymmetry": 0.45, "isotope": "137Ba", "quadrupole_coupling_size_MHz": 67.7, "highest_NQR_line_MHz": 35.0}, "Cu": {"Vzz_1e21_V_per_m2": 6.34, "asymmetry": 0.29, "Vzz_axis": "along b (towards a neighbouring S)", "isotope": "63Cu", "quadrupole_coupling_size_MHz": 33.7, "highest_NQR_line_MHz": 17.1}, "S1": {"Vzz_1e21_V_per_m2": 10.1, "asymmetry": 0.03, "isotope": "33S", "quadrupole_coupling_size_MHz": 17.0, "highest_NQR_line_MHz": 8.49}, "S2": {"Vzz_1e21_V_per_m2": -8.34, "asymmetry": 0.54, "isotope": "33S", "quadrupole_coupling_size_MHz": 14.0, "highest_NQR_line_MHz": 7.33}}}, "ground_state": {"method": "r²SCAN", "program": "dft", "energy_above_hull_meV_per_atom": 54, "magnetic_order": "none"}, "notes_on_the_results": {"notes": ["By Löwdin's projections, Cu's d orbitals hold 9.61 electrons, and dxy + dx²−y² − (dxz + dyz)/2 − dz² is +0.12, with z along the axis of Vzz. These counts move charge from anions to cations, so they compare only between sites with like neighbours, and to about 0.03 electron. A positive imbalance makes Vzz more positive, but uneven p orbitals, which aren't counted, often outweigh it.", "At Ba, S1 and S2, a coarser mesh of k-points may change the gradient by up to a quarter, or by 0.04 × 10²¹ V/m² where it is small.", "The remaining notes are on the crystal's structure and ground state.", "The crystal's relaxation began in space group Pmmn with 12 atoms in the primitive cell, and ended within 0.03 Å of the higher symmetry of space group Immm."]}, "run_times": {"this_property": ["r²SCAN single point with electric field gradients (6 atoms, 3,840 k-points): 21 s on 16 vCPUs (AMD EPYC).", "r²SCAN single point with electric field gradients (6 atoms, 1,536 k-points): 32 s on 4 vCPUs (AMD EPYC).", "r²SCAN single point (6 atoms, 720 k-points): 21 s on 4 vCPUs (AMD EPYC).", "Together these used 9.1 vCPU-minutes."]}}